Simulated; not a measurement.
{"formula": "Sc4CoSn", "space_group": "C2/c", "property": "relaxed structure and formation energy", "method": {"name": "r²SCAN", "program": "dft", "known_error": "On magnetic metals in our tests, it missed measured formation enthalpies by 0.08 eV per atom and volumes by 2% on average. Its competing phases and elements may have used any of our builds. Put on one zero, their energies agreed within 0.13 meV per atom in nine of ten, but about one magnetic run in fifty ended in another state."}, "notes": ["A learned potential took the relaxation's first steps, and DFT finished it. No distortion of lower symmetry was looked for, except any that an order of spins or orbitals brings, so the crystal may be unstable against one.", "The values with spin–orbit coupling rest on a further run, with no atom moved and the spins started along c. All the others leave it out.", "The hull is built from a list of measured and predicted phases of these elements, in the same method. Most of those were relaxed by a learned potential and then loosely by DFT, which in a few left the potential's cell as it was.", "In our tests the cohesive energies of 22 transition metals missed by 0.4 eV per atom on average, and a compound carries its elements' errors in proportion.", "The states at the Fermi level are averaged over about 0.1 eV.", "A label such as Sc1 counts that element's sites, in the structure's order.", "The formation energy is relative to hcp Sc (ferromagnetic in r²SCAN, unlike the real metal; the moments lower that metal by about 40 meV per Sc atom), ferromagnetic fcc Co (lower in r²SCAN than its usual form) and grey Sn.", "Our list of phases has no other structure of this formula, so none was compared.", "r²SCAN puts the magnetic metals Cr, Fe and Co too low in energy beside many of their compounds, so one that has been made can seem unstable, most of all where that element is among its competing phases. In our tests, the formation energies of CoSb, Co₂P, Zr₂Co, HfCo₂, FeGe, FeSi and Cr₃Si lay about 0.1 to 0.2 eV per atom above measured ones, but those of Pt's alloys with Cr or Fe (CrPt₃, FePt, FePt₃ and Fe₃Pt) lay about as far below. r²SCAN puts grey tin, the reference for Sn, about 0.1 eV per atom too far below white tin, the metal (against the real difference in Mehl et al., arXiv:2010.07168). So a metal's formation energy can be about 0.1 eV too high for each Sn atom, as our fit to measured intermetallics also finds, with a wide scatter. That changes its energy above the hull only where elemental Sn is a competing phase.", "r²SCAN can give a metal moments that are too large, or that the real one lacks, and can choose the wrong order."], "caution": "Some of these results are doubtful; see the notes after them.", "structure": {"cell": {"a": 8.22, "b": 12.472, "c": 5.525, "beta": 111.72}, "sites": [["Sc", "8f", 0.1089, 0.1647, 0.0607], ["Sc", "8f", 0.2223, 0.4282, 0.3561], ["Co", "4e", 0, 0.0008, 0.25], ["Sn", "4e", 0, 0.6298, 0.25]], "relaxed_in": "r²SCAN", "before_relaxation": {"source": "a calculated one from the Alexandria database", "space_group": "C2/c", "cell": {"a": 8.266, "b": 12.396, "c": 5.494, "beta": 110.73}, "sites": [["Sc", "8f", 0.1103, 0.162, 0.0589], ["Sc", "8f", 0.2189, 0.4262, 0.3582], ["Co", "4e", 0, 0.0005, 0.25], ["Sn", "4e", 0, 0.6299, 0.25]]}}, "values": {"formation_energy_eV_per_atom": -0.391, "energy_above_hull_meV_per_atom": 49, "cohesive_energy_eV_per_atom": 4.41, "band_gap_eV": 0.0, "states_at_fermi_level_per_eV_per_atom": 0.62, "unenhanced_sommerfeld_coefficient_mJ_per_K2_per_mol_of_atoms": 1.46, "density_g_per_cm3": 4.51, "volume_Å3_per_atom": 21.93, "magnetic_order": "antiferromagnetic", "kind_of_order_is_decided_in_this_method": false, "net_moment_μB_per_formula_unit": 0.0, "formation_energy_with_spin_orbit_eV_per_atom": -0.392, "band_gap_with_spin_orbit_eV": 0.0, "states_at_fermi_level_with_spin_orbit_per_eV_per_atom": 0.62, "dimensions_of_bonding": 3, "is_polar": false, "nearest_neighbours_Å": {"Sc–Co": 2.6, "Sc–Sn": 3.02}, "neighbours": {"Sc1": "2 Co at 2.60 and 2.62 Å (64° apart), 2 Sn at 3.02 and 3.03 Å and 8 Sc at 3.17 to 3.63 Å", "Sc2": "2 Co at 2.66 and 2.71 Å (62° apart), 3 Sn (1 at 3.04, 1 at 3.25 and 1 at 3.40 Å) and 8 Sc at 3.17 to 3.63 Å", "Co": "8 Sc at 2.60 to 2.71 Å and 2 Co at 2.76 Å", "Sn": "10 Sc at 3.02 to 3.40 Å"}, "lowest_mixture_of_other_formulas": [{"formula": "Sc12Co5Sn", "space_group": "Immm", "share_of_atoms": 0.6, "formation_energy_eV_per_atom": -0.285, "structure_is_from": "Alexandria"}, {"formula": "Sc5Sn3", "space_group": "P6_3/mcm", "share_of_atoms": 0.267, "formation_energy_eV_per_atom": -0.753, "structure_is_from": "the Materials Project"}, {"formula": "Sc3Sn", "space_group": "P6_3/mmc", "share_of_atoms": 0.133, "formation_energy_eV_per_atom": -0.509, "structure_is_from": "the Materials Project"}], "energy_above_that_mixture_meV_per_atom": 49}, "notes_on_the_results": {"notes": ["The magnetic order is undecided, since the lowest states are too close to rank with confidence."]}, "run_times": {"relaxation_and_ground_state": ["The learned potential PET-OMat, first guess at the structure, which DFT may not use (12 atoms): 9 s on 4 vCPUs (AMD EPYC).", "r²SCAN single point, 2 runs (12 atoms): 23 s (175 k-points, light settings) and 37 s (36 k-points, spin-polarised) on 4 vCPUs (AMD EPYC).", "r²SCAN single point, 76 runs (spin-polarised): from 19 s (12 atoms, 175 k-points, light settings) to 2.2 min (12 atoms, 320 k-points) on 16 vCPUs (AMD EPYC), summing to 61 min.", "r²SCAN relaxation, 2 runs (spin-polarised): 53 s (12 atoms, 175 k-points, 6 steps) and 1.9 min (24 atoms, 160 k-points, 5 steps) on 16 vCPUs (AMD EPYC).", "r²SCAN single point, 3 runs (12 atoms, 175 k-points, spin-polarised, light settings): 2.1 to 4.4 min each on 16 vCPUs (AMD EPYC), summing to 9.8 min.", "r²SCAN single point with band energies (24 atoms, 160 k-points, bands at 126 k-points, spin-polarised): 3.0 min on 16 vCPUs (AMD EPYC).", "r²SCAN single point with density of states (24 atoms, 40 k-points, 320-point k-mesh for the density of states, spin-polarised): 80 s on 16 vCPUs (AMD EPYC).", "r²SCAN+SOC single point with density of states (24 atoms, 40 k-points, 320-point k-mesh for the density of states): 7.4 min on 16 vCPUs (AMD EPYC).", "Together these used 23 vCPU-hours."]}}